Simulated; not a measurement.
{"formula": "V4Mo2Ge3C3", "space_group": "C2/c", "property": "plasma frequency and Fermi velocity", "method": {"name": "r²SCAN", "program": "The DFT code and BoltzTraP2 26.3.1", "known_error": "In our tests on 28 metals, its plasma frequencies missed the measured ones by 13% in the median and were mostly too high, most of all in the magnets Fe and FeSn, at 1.7 and 2.6 times the measured."}, "notes": ["BoltzTraP2 interpolated the bands from 13300 irreducible k-points. The sums over the Fermi surface are at 300 K, without spin–orbit coupling. The plasma frequency is Drude's, unscreened. All electrons are taken to have one mean free path λ, which isn't calculated. Correlations that make electrons heavier are left out."], "values": {"plasma_frequency_eV": 4.11, "rms_fermi_velocity_1e5_m_per_s": 3.38, "resistivity_times_mean_free_path_1e-16_ohm_m2": 10.9, "lowest_plasma_frequency_eV": 3.71, "highest_plasma_frequency_eV": 4.34, "resistivity_times_mean_free_path_along_best_axis_1e-16_ohm_m2": 10.0, "resistivity_times_mean_free_path_along_worst_axis_1e-16_ohm_m2": 12.9}, "structure": {"cell": {"a": 9.183, "b": 5.306, "c": 12.435, "beta": 104.22}, "sites": [["V", "8f", 0.1127, 0.0865, 0.0882], ["V", "8f", 0.2221, 0.0818, 0.4118], ["Mo", "8f", 0.0506, 0.4183, 0.9074], ["Ge", "4e", 0, 0.9309, 0.25], ["Ge", "8f", 0.1744, 0.4091, 0.2507], ["C", "4c", 0.25, 0.25, 0], ["C", "8f", 0.0871, 0.2388, 0.5]], "relaxed_in": "r²SCAN", "starting_structure": "a calculated one from the Open Quantum Materials Database"}, "ground_state": {"method": "r²SCAN", "program": "dft", "energy_above_hull_meV_per_atom": 64, "magnetic_order": "none"}, "notes_on_the_results": {"notes": ["The plasma frequency is 4.34 eV along a, 4.27 along b and 3.71 normal to the ab plane, with a root mean square of 4.11. On their own k-mesh, these sums have 0.69 states per eV and atom at the Fermi level.", "The resistivity times λ is 10.0 × 10⁻¹⁶ Ω m² at 2° from a, 10.2 along b and 12.9 at 2° from the normal to the ab plane, with a harmonic mean of 10.9."]}, "run_times": {"this_property": ["r²SCAN single point with band energies, 29 runs (24 atoms, 180 k-points): from 13 s (bands at 86 k-points) to 4.7 min (bands at 924 k-points) on 16 vCPUs, summing to 60 min.", "BoltzTraP2, band interpolation and Boltzmann transport, 4 runs (24 atoms, 12 bands): from 3 s (198 irreducible k-points) to 15 s (1,530 irreducible k-points) on 4 vCPUs (AMD EPYC), summing to 28 s.", "BoltzTraP2, band interpolation and Boltzmann transport, 2 runs (24 atoms, 12 bands): 51 s (4,617 irreducible k-points) and 9.5 min (13,300 irreducible k-points) on 32 vCPUs (AMD EPYC).", "Together these used 22 vCPU-hours."]}}